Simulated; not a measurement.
{"formula": "TlNF", "space_group": "P2_1/c", "property": "electric field gradients and quadrupole couplings", "method": {"name": "r²SCAN+rVV10", "program": "dft", "known_error": "In our tests on 74 crystals, 83 quadrupole couplings of various elements lay typically 10% from the measured ones, and within 25% four times in five, though small ones can be far off."}, "notes": ["The gradients are for atoms at rest. Vzz is the tensor's principal value of largest size. A coupling is the size of eQVzz/h, for the isotope's tabulated quadrupole moment Q (Stone, IAEA, INDC(NDS)-0833, 2021).", "Spin–orbit coupling is left out, which can move the gradients at and beside Tl. In our tests it moved some heavy elements' by next to nothing, and Bi's in Bi₂Se₃ by over half.", "We haven't compared a gradient at Tl with measurement, so the known error doesn't cover it.", "The remaining notes are on the crystal's structure and ground state.", "Without spin–orbit coupling, the gap in r²SCAN+rVV10 of a halide of Tl or Pb is typically about 10% too narrow."], "values": {"sites": {"Tl": {"Vzz_1e21_V_per_m2": -14.6, "asymmetry": 0.01}, "N": {"Vzz_1e21_V_per_m2": -11.4, "asymmetry": 0.01, "Vzz_axis": "towards a neighbouring N", "isotope": "14N", "quadrupole_coupling_size_MHz": 5.64, "highest_NQR_line_MHz": 4.24}, "F": {"Vzz_1e21_V_per_m2": 0.88, "asymmetry": 0.02}}}, "structure": {"cell": {"a": 9.844, "b": 3.642, "c": 7.285, "beta": 100.04}, "sites": [["Tl", "4e", 0.1645, 0.2504, 0.164], ["N", "4e", 0.4791, 0.5878, 0.9408], ["F", "4e", 0.0849, 0.7501, 0.3947]], "relaxed_in": "r²SCAN+rVV10", "starting_structure": "a calculated one from the Alexandria database"}, "ground_state": {"method": "r²SCAN+rVV10", "program": "dft", "energy_above_hull_meV_per_atom": 25, "magnetic_order": "none"}, "notes_on_the_results": {"notes": ["Among the atoms of N, Vzz lies along 2 different directions.", "By Löwdin's projections, N's p orbital along the axis of Vzz holds 1.35 electrons, and the two across it 0.99 each on average. These counts move charge from anions to cations, so they compare only between sites with like neighbours, and to about 0.03 electron. In our tests such counts followed large changes of a gradient, but not always those of about 10%."]}, "run_times": {"this_property": ["r²SCAN+rVV10 single point with electric field gradients (12 atoms, 140 k-points): 11 s on 16 vCPUs (Intel Xeon).", "r²SCAN+rVV10 single point (12 atoms, 140 k-points): 14 s on 16 vCPUs (Intel Xeon).", "Together these used 6.7 vCPU-minutes."]}}